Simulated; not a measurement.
{"material": "W on F-terminated diamond(111)", "family": "contacts to diamond", "design": {"semiconductor": "diamond", "face": "(111)", "contact": "W", "termination": "F"}, "name": "W on F-terminated diamond(111)", "semiconductor": "diamond", "semiconductor_face": "(111)", "contact": "W", "contact_structure": "bcc", "contact_space_group": "Im-3m", "spin": "none, so any magnetic order is left out", "terminating_element": "F", "segregated_element": null, "method": "Periodic cells of alternating semiconductor and contact, each with two interfaces and its own orientation of the contact, which takes the strain. The learned potential PET-MAD chose each cell's endings and arrangement. Our DFT code then relaxed all but the semiconductor's middle in r²SCAN (PAW, 480 eV). A barrier joins r²SCAN's Fermi level to the bulk's HSE06 band edges through the electrostatic potential in that middle, with spin–orbit coupling in the valence edge. It and the interface energy are means of the cell's two interfaces. The interface energy is against the bulk semiconductor and the strained contact, whose strain energy is the learned potential's, at the chemical potentials given, which are in the middle of any range that is left free, and against the pure element for any added atoms. That with no reservoir has each cell at the potentials that favour it least, of those that the two crystals allow. A relaxation has settled once its forces are under 0.12 eV/Å and the next step promises under 0.03 eV, or once they are under 0.35 eV/Å and two steps have gained under 0.03 eV.", "check_against_measurements": {"summary": "This method failed its comparison with measurements on such contacts. Against published hole barriers of 38 contacts on bare or terminated diamond, it was 0.62 eV off (root mean square), and 0.31 eV too high on average. The difference between two contacts or terminations was 0.66 eV off, which ties with the 0.67 eV of predicting none. Compounds and interface energies are unchecked. That comparison came before terminated faces were made to keep their order, and a rerun of most of those cases was no better. The calculated gap is 5.30 eV, against a measured 5.47 (as quoted by Baumann and Nemanich, Journal of Applied Physics 83, 2072, 1998). So these values are this method's, and aren't known to be a real contact's.", "properties": {}}, "notes": ["the interface energy includes the added atoms' binding, against their own gas or crystal, so it can be negative", "every interface is clean and at 0 K; the search lets the outer 3 to 4 Å of each crystal mix, which for a reactive metal can take up most or all of the contact, as that may be only 11 Å thick", "the search is short and can miss the lowest arrangement, and the barriers have no image lowering or band bending", "the k-mesh is shifted to leave out the zone's centre, so states at a band's very edge aren't sampled; a negative barrier means that the Fermi level lies in the band, and its size is rough", "VASP supplied the band edges' small steps from the k-mesh to the true extrema, and the spin–orbit shift", "each face has one terminating atom for each of its outer atoms, and the search favoured arrangements that keep that layer on it under the contact"], "caution": "Some of these results are doubtful; see the notes after them.", "electron_barrier_eV": 1.11, "hole_barrier_eV": 4.19, "hse06_band_gap_eV": 5.3, "interface_energy_J_per_m2": -1.91, "interface_energy_with_no_reservoir_J_per_m2": -1.91, "values_are": "means over the cells", "cells_without_a_result": 0, "barrier_standard_error_eV": 0.19, "barrier_standard_error_is": "from these cells' scatter", "chemical_potentials_against_the_elements_eV": {"C": 0.0, "W": 0.0}, "cells": [{"contact_face": "(110)", "contact_strains_percent": [2.1, -2.7], "area_angstrom2": 49.4, "formula": "C180F18W42", "electron_barrier_eV": 1.28, "hole_barrier_eV": 4.02, "interface_energy_J_per_m2": -2.13, "k_mesh": [6, 2, 1], "largest_force_eV_per_angstrom": 0.238, "relaxation_settled": true, "thickest_mixed_layer_angstrom": 0.0, "contact_atoms": 42, "contact_atoms_over_3.6_angstrom_from_the_semiconductors": 42, "structure_from_the_learned_potential": {"lattice_angstrom": [[0.0, 4.361, 0.0], [-11.33, -2.18, 0.0], [3.382, -1.551, 38.341]], "species": ["W", "W", "W", "W", "W", "W", "W", "W", "W", "W", "W", "W", "W", "W", "F", "F", "F", "F", "F", "F", "F", "F", "F", "C", "C", "C", "C", "C", "C", "C", "C", "C", "C", "C", "C", "C", "C", "C", "C", "C", "C", "C", "C", "C", "C", "C", "C", "C", "C", "C", "C", "C", "C", "C", "C", "C", "C", "C", "C", "C", "C", "C", "C", "C", "C", "C", "C", "C", "C", "C", "C", "C", "C", "C", "C", "C", "C", "C", "C", "C", "C", "C", "C", "C", "C", "C", "C", "C", "C", "C", "C", "C", "C", "C", "C", "C", "C", "C", "C", "C", "C", "C", "C", "C", "C", "C", "C", "C", "C", "C", "C", "C", "C", "C", "C", "C", "C", "C", "C", "C", "C", "C", "C", "C", "C", "C", "C", "C", "C", "C", "C", "C", "C", "C", "C", "C", "C", "C", "C", "C", "C", "C", "C", "C", "C", "C", "C", "C", "C", "C", "C", "C", "C", "C", "C", "C", "C", "C", "C", "C", "C", "C", "C", "C", "C", "C", "C", "C", "C", "C", "C", "C", "C", "C", "C", "C", "C", "C", "C", "C", "C", "C", "C", "C", "C", "C", "C", "C", "C", "C", "C", "C", "C", "C", "C", "C", "C", "C", "C", "C", "C", "C", "C", "F", "F", "F", "F", "F", "F", "F", "F", "F", "W", "W", "W", "W", "W", "W", "W", "W", "W", "W", "W", "W", "W", "W", "W", "W", "W", "W", "W", "W", "W", "W", "W", "W", "W", "W", "W", "W"], "cartesian_positions_angstrom": [[-7.718, 0.032, -16.832], [-6.101, 2.212, -16.83], [-9.336, 2.212, -16.83], [-4.483, 0.032, -16.828], [-10.954, 0.032, -16.828], [-2.864, 2.212, -16.826], [-1.244, 0.032, -16.826], [-6.092, 0.03, -14.686], [-7.727, 2.21, -14.686], [-9.35, 0.029, -14.681], [-4.468, 2.209, -14.679], [-10.966, 2.209, -14.675], [-2.852, 0.028, -14.672], [-1.244, 2.208, -14.669], [-1.26, 2.187, -11.92], [-2.539, 0.002, -11.909], [-11.317, -2.173, -11.91], [-10.052, 0.007, -11.903], [-3.79, 2.18, -11.902], [-8.81, 2.187, -11.888], [-5.036, -0.004, -11.885], [-7.552, -0.002, -11.88], [-6.292, 2.184, -11.879], [-1.26, 2.182, -10.52], [-2.525, 0.002, -10.512], [-11.328, -2.177, -10.515], [-10.064, 0.003, -10.512], [-3.784, 2.183, -10.507], [-8.81, 2.183, -10.502], [-7.554, 0.001, -10.497], [-5.043, -0.0, -10.499], [-6.299, 2.181, -10.495], [-1.261, 0.728, -10.029], [-11.329, 0.728, -10.033], [-2.519, 2.91, -10.028], [-10.071, -1.45, -10.024], [-3.782, 0.728, -10.021], [-8.811, 0.729, -10.015], [-5.039, 2.908, -10.011], [-7.555, -1.453, -10.006], [-6.298, 0.726, -10.006], [-11.329, 0.729, -8.476], [-1.262, 0.727, -8.472], [-2.518, 2.907, -8.472], [-10.071, -1.453, -8.474], [-8.813, 0.728, -8.468], [-5.037, 2.907, -8.464], [-3.778, 0.727, -8.47], [-6.294, 0.726, -8.463], [-7.553, -1.452, -8.462], [-1.259, 3.634, -7.961], [-11.329, -0.726, -7.961], [-2.52, 1.453, -7.959], [-10.071, 1.456, -7.959], [-3.778, 3.633, -7.955], [-5.037, 1.453, -7.953], [-7.553, 1.454, -7.952], [-8.814, -0.727, -7.956], [-6.294, -0.727, -7.952], [-10.072, 1.455, -6.417], [-1.261, 3.634, -6.417], [-11.333, -0.727, -6.417], [-2.518, 1.454, -6.415], [-8.812, -0.725, -6.415], [-5.035, 1.452, -6.413], [-7.552, 1.454, -6.413], [-3.775, 3.633, -6.414], [-6.294, -0.728, -6.414], [-3.778, 2.18, -5.903], [-1.26, 2.18, -5.905], [-6.292, 2.18, -5.902], [-8.812, 2.181, -5.905], [-10.072, 0.0, -5.904], [-5.034, -0.002, -5.901], [-11.331, 2.179, -5.905], [-7.552, 0.0, -5.901], [-2.519, -0.001, -5.905], [-1.26, 2.18, -4.366], [-6.294, 2.18, -4.364], [-3.776, 2.18, -4.365], [-5.032, -0.0, -4.364], [-10.071, 0.0, -4.365], [-7.553, 0.001, -4.364], [-8.814, 2.181, -4.366], [-11.33, -2.181, -4.365], [-2.517, 0.0, -4.366], [-5.035, 2.907, -3.852], [-2.518, 2.908, -3.851], [-3.774, 0.728, -3.852], [-0.0, 2.907, -3.85], [-1.259, 0.725, -3.853], [-8.812, 0.729, -3.851], [-10.072, -1.453, -3.854], [-6.292, 0.726, -3.85], [-7.554, -1.454, -3.852], [-5.036, 2.907, -2.313], [-2.518, 2.907, -2.313], [-3.777, 0.727, -2.313], [0.0, 2.907, -2.313], [-1.259, 0.727, -2.313], [-8.812, 0.727, -2.313], [-10.071, -1.454, -2.313], [-6.294, 0.727, -2.313], [-7.553, -1.454, -2.313], [-3.777, -0.727, -1.799], [-1.259, 3.634, -1.799], [-2.518, 1.454, -1.799], [-10.071, 1.454, -1.799], [0.0, 1.454, -1.799], [-7.553, 1.454, -1.799], [-8.812, -0.727, -1.799], [-5.036, 1.454, -1.799], [-6.294, -0.727, -1.799], [-3.777, -0.727, -0.257], [-1.259, 3.634, -0.257], [-2.518, 1.454, -0.257], [-10.071, 1.454, -0.257], [0.0, 1.454, -0.257], [-7.553, 1.454, -0.257], [-8.812, -0.727, -0.257], [-5.036, 1.454, -0.257], [-6.294, -0.727, -0.257], [-2.518, 0.0, 0.257], [0.0, 4.361, 0.257], [-1.259, 2.18, 0.257], [-8.812, 2.18, 0.257], [-10.071, 0.0, 0.257], [-6.294, 2.18, 0.257], [-7.553, 0.0, 0.257], [-3.777, 2.18, 0.257], [-5.036, 0.0, 0.257], [-2.518, 0.0, 1.799], [0.0, 4.361, 1.799], [-1.259, 2.18, 1.799], [-8.812, 2.18, 1.799], [-10.071, 0.0, 1.799], [-6.294, 2.18, 1.799], [-7.553, 0.0, 1.799], [-3.777, 2.18, 1.799], [-5.036, 0.0, 1.799], [-1.259, 0.727, 2.313], [-10.071, -1.454, 2.313], [0.0, 2.907, 2.313], [-7.553, -1.454, 2.313], [-8.812, 0.727, 2.313], [-5.036, 2.907, 2.313], [-6.294, 0.727, 2.313], [-2.518, 2.907, 2.313], [-3.777, 0.727, 2.313], [-1.262, 0.726, 3.85], [-10.074, -1.453, 3.852], [-0.004, 2.909, 3.849], [-7.556, -1.457, 3.857], [-8.818, 0.728, 3.852], [-5.038, 2.906, 3.854], [-6.298, 0.726, 3.853], [-2.522, 2.906, 3.852], [-3.781, 0.729, 3.851], [-6.297, -0.727, 4.37], [-3.781, -0.726, 4.362], [-5.04, 1.452, 4.366], [-0.002, 1.456, 4.359], [-10.076, 1.454, 4.364], [-2.522, 1.453, 4.361], [-1.262, 3.633, 4.361], [-8.814, -0.727, 4.368], [-7.558, 1.448, 4.37], [-5.041, 1.455, 5.906], [-0.006, 1.453, 5.899], [-3.78, -0.726, 5.902], [-10.075, 1.452, 5.905], [-1.265, 3.635, 5.898], [-6.301, -0.73, 5.914], [-2.524, 1.454, 5.898], [-8.818, -0.729, 5.911], [-7.56, 1.452, 5.914], [-5.039, -0.0, 6.419], [-1.264, 2.183, 6.407], [-3.781, 2.181, 6.413], [-2.521, 0.002, 6.408], [-11.335, -2.182, 6.409], [-10.075, -0.003, 6.418], [-8.818, 2.178, 6.423], [-6.3, 2.176, 6.425], [-7.561, -0.002, 6.426], [-5.038, -0.003, 7.969], [-2.521, 0.003, 7.95], [-1.264, 2.18, 7.95], [-3.778, 2.18, 7.957], [-11.336, 2.179, 7.955], [-6.301, 2.182, 7.977], [-10.079, -0.0, 7.966], [-8.82, 2.177, 7.975], [-7.558, -0.001, 7.979], [-2.52, 2.91, 8.437], [-3.776, 0.727, 8.446], [-1.264, 0.729, 8.439], [-5.034, 2.903, 8.453], [-6.295, 0.728, 8.461], [-11.338, 0.727, 8.447], [-10.082, -1.454, 8.453], [-8.822, 0.725, 8.462], [-7.562, 2.906, 8.465], [-2.523, 2.918, 9.823], [-1.271, 0.732, 9.823], [-3.774, 0.732, 9.836], [-11.339, 0.731, 9.836], [-5.025, 2.899, 9.851], [-6.286, 0.73, 9.865], [-10.083, -1.446, 9.85], [-7.573, 2.896, 9.871], [-8.833, 0.721, 9.861], [-7.566, 2.838, 12.594], [-5.958, 0.657, 12.597], [-9.174, 0.656, 12.597], [-10.789, -1.525, 12.603], [-4.342, 2.836, 12.602], [-1.083, 2.836, 12.609], [-2.717, 0.656, 12.609], [-7.569, 0.659, 14.747], [-9.189, -1.522, 14.749], [-5.949, 2.839, 14.748], [-4.33, 0.658, 14.751], [-10.808, 0.658, 14.751], [-2.712, 2.838, 14.753], [-1.096, 0.658, 14.753], [-4.334, 2.84, 17.003], [-5.953, 0.66, 17.002], [-7.572, 2.84, 17.003], [-9.191, 0.66, 17.004], [-10.809, -1.521, 17.004], [-1.097, 2.84, 17.005], [-2.715, 0.66, 17.004], [-5.954, 2.841, 19.258], [-7.573, 0.66, 19.259], [-9.191, -1.52, 19.26], [-10.81, 0.66, 19.261], [-1.099, 0.661, 19.26], [-2.718, 2.841, 19.259], [-4.336, 0.661, 19.258]]}, "structure_relaxed_in_r2scan": {"lattice_angstrom": [[0.0, 4.361, 0.0], [-11.33, -2.18, 0.0], [3.397, -1.586, 40.24]], "species": ["W", "W", "W", "W", "W", "W", "W", "W", "W", "W", "W", "W", "W", "W", "F", "F", "F", "F", "F", "F", "F", "F", "F", "C", "C", "C", "C", "C", "C", "C", "C", "C", "C", "C", "C", "C", "C", "C", "C", "C", "C", "C", "C", "C", "C", "C", "C", "C", "C", "C", "C", "C", "C", "C", "C", "C", "C", "C", "C", "C", "C", "C", "C", "C", "C", "C", "C", "C", "C", "C", "C", "C", "C", "C", "C", "C", "C", "C", "C", "C", "C", "C", "C", "C", "C", "C", "C", "C", "C", "C", "C", "C", "C", "C", "C", "C", "C", "C", "C", "C", "C", "C", "C", "C", "C", "C", "C", "C", "C", "C", "C", "C", "C", "C", "C", "C", "C", "C", "C", "C", "C", "C", "C", "C", "C", "C", "C", "C", "C", "C", "C", "C", "C", "C", "C", "C", "C", "C", "C", "C", "C", "C", "C", "C", "C", "C", "C", "C", "C", "C", "C", "C", "C", "C", "C", "C", "C", "C", "C", "C", "C", "C", "C", "C", "C", "C", "C", "C", "C", "C", "C", "C", "C", "C", "C", "C", "C", "C", "C", "C", "C", "C", "C", "C", "C", "C", "C", "C", "C", "C", "C", "C", "C", "C", "C", "C", "C", "C", "C", "C", "C", "C", "C", "F", "F", "F", "F", "F", "F", "F", "F", "F", "W", "W", "W", "W", "W", "W", "W", "W", "W", "W", "W", "W", "W", "W", "W", "W", "W", "W", "W", "W", "W", "W", "W", "W", "W", "W", "W", "W"], "cartesian_positions_angstrom": [[-7.727, 0.059, -17.854], [-6.109, 2.24, -17.854], [-9.346, 2.24, -17.854], [-4.49, 0.059, -17.854], [-10.964, 0.059, -17.854], [-2.872, 2.24, -17.854], [-1.253, 0.059, -17.854], [-6.109, 0.059, -15.672], [-7.727, 2.24, -15.672], [-9.346, 0.059, -15.672], [-4.49, 2.24, -15.672], [-10.964, 2.24, -15.672], [-2.872, 0.059, -15.672], [-1.253, 2.239, -15.672], [-1.258, 2.176, -11.888], [-2.518, 0.007, -11.884], [-11.334, -2.175, -11.884], [-10.071, -0.001, -11.884], [-3.78, 2.177, -11.883], [-8.811, 2.181, -11.884], [-5.037, 0.001, -11.885], [-7.559, -0.001, -11.883], [-6.293, 2.183, -11.884], [-1.26, 2.182, -10.527], [-2.519, 0.0, -10.523], [-11.33, -2.177, -10.522], [-10.072, 0.002, -10.523], [-3.777, 2.181, -10.522], [-8.812, 2.181, -10.524], [-7.556, -0.001, -10.522], [-5.038, 0.0, -10.524], [-6.295, 2.179, -10.523], [-1.26, 0.73, -10.024], [-11.332, 0.729, -10.02], [-2.518, 2.908, -10.019], [-10.07, -1.453, -10.019], [-3.778, 0.726, -10.021], [-8.813, 0.728, -10.02], [-5.036, 2.907, -10.02], [-7.553, -1.455, -10.02], [-6.297, 0.726, -10.019], [-11.329, 0.726, -8.476], [-1.259, 0.724, -8.478], [-2.519, 2.905, -8.474], [-10.07, -1.453, -8.474], [-8.812, 0.727, -8.475], [-5.035, 2.908, -8.475], [-3.777, 0.727, -8.475], [-6.294, 0.727, -8.474], [-7.553, -1.453, -8.475], [-1.259, 3.632, -7.962], [-11.331, -0.728, -7.962], [-2.517, 1.451, -7.961], [-10.071, 1.454, -7.961], [-3.776, 3.635, -7.96], [-5.036, 1.454, -7.96], [-7.553, 1.454, -7.961], [-8.812, -0.726, -7.96], [-6.294, -0.727, -7.961], [-10.07, 1.453, -6.422], [-1.259, 3.632, -6.422], [-11.329, -0.728, -6.422], [-2.517, 1.453, -6.421], [-8.812, -0.728, -6.42], [-5.034, 1.453, -6.42], [-7.551, 1.452, -6.421], [-3.776, 3.633, -6.421], [-6.293, -0.727, -6.421], [-3.776, 2.18, -5.906], [-1.258, 2.179, -5.906], [-6.293, 2.18, -5.907], [-8.811, 2.179, -5.907], [-10.071, -0.0, -5.907], [-5.034, -0.001, -5.906], [-11.33, 2.179, -5.91], [-7.553, -0.001, -5.907], [-2.517, -0.0, -5.908], [-1.258, 2.181, -4.365], [-6.292, 2.179, -4.367], [-3.775, 2.18, -4.366], [-5.035, -0.001, -4.366], [-10.071, -0.001, -4.366], [-7.553, -0.002, -4.367], [-8.811, 2.179, -4.366], [-11.33, -2.179, -4.369], [-2.518, 0.0, -4.368], [-5.034, 2.906, -3.851], [-2.517, 2.908, -3.851], [-3.776, 0.726, -3.851], [0.001, 2.909, -3.851], [-1.259, 0.727, -3.851], [-8.812, 0.725, -3.851], [-10.07, -1.455, -3.851], [-6.294, 0.726, -3.851], [-7.551, -1.455, -3.851], [-5.036, 2.907, -2.313], [-2.518, 2.907, -2.313], [-3.777, 0.727, -2.313], [0.0, 2.907, -2.313], [-1.259, 0.727, -2.313], [-8.812, 0.727, -2.313], [-10.071, -1.454, -2.313], [-6.294, 0.727, -2.313], [-7.553, -1.454, -2.313], [-3.777, -0.727, -1.799], [-1.259, 3.634, -1.799], [-2.518, 1.454, -1.799], [-10.071, 1.454, -1.799], [0.0, 1.454, -1.799], [-7.553, 1.454, -1.799], [-8.812, -0.727, -1.799], [-5.036, 1.454, -1.799], [-6.294, -0.727, -1.799], [-3.777, -0.727, -0.257], [-1.259, 3.634, -0.257], [-2.518, 1.454, -0.257], [-10.071, 1.454, -0.257], [0.0, 1.454, -0.257], [-7.553, 1.454, -0.257], [-8.812, -0.727, -0.257], [-5.036, 1.454, -0.257], [-6.294, -0.727, -0.257], [-2.518, 0.0, 0.257], [0.0, 4.361, 0.257], [-1.259, 2.18, 0.257], [-8.812, 2.18, 0.257], [-10.071, 0.0, 0.257], [-6.294, 2.18, 0.257], [-7.553, 0.0, 0.257], [-3.777, 2.18, 0.257], [-5.036, 0.0, 0.257], [-2.518, 0.0, 1.799], [0.0, 4.361, 1.799], [-1.259, 2.18, 1.799], [-8.812, 2.18, 1.799], [-10.071, 0.0, 1.799], [-6.294, 2.18, 1.799], [-7.553, 0.0, 1.799], [-3.777, 2.18, 1.799], [-5.036, 0.0, 1.799], [-1.259, 0.727, 2.313], [-10.071, -1.454, 2.313], [0.0, 2.907, 2.313], [-7.553, -1.454, 2.313], [-8.812, 0.727, 2.313], [-5.036, 2.907, 2.313], [-6.294, 0.727, 2.313], [-2.518, 2.907, 2.313], [-3.777, 0.727, 2.313], [-1.259, 0.728, 3.856], [-10.071, -1.454, 3.854], [0.001, 2.906, 3.855], [-7.553, -1.454, 3.853], [-8.812, 0.727, 3.853], [-5.038, 2.907, 3.855], [-6.294, 0.729, 3.854], [-2.516, 2.907, 3.856], [-3.777, 0.725, 3.855], [-6.296, -0.725, 4.367], [-3.777, -0.73, 4.366], [-5.035, 1.454, 4.368], [0.002, 1.453, 4.368], [-10.071, 1.453, 4.367], [-2.519, 1.454, 4.368], [-1.257, 3.635, 4.368], [-8.812, -0.727, 4.365], [-7.554, 1.454, 4.367], [-5.038, 1.452, 5.911], [-0.0, 1.452, 5.911], [-3.777, -0.73, 5.91], [-10.069, 1.452, 5.911], [-1.26, 3.637, 5.913], [-6.294, -0.723, 5.911], [-2.516, 1.455, 5.912], [-8.813, -0.728, 5.909], [-7.552, 1.454, 5.911], [-5.033, -0.001, 6.426], [-1.257, 2.184, 6.424], [-3.778, 2.177, 6.423], [-2.521, 0.001, 6.425], [-11.327, -2.182, 6.422], [-10.071, -0.002, 6.426], [-8.813, 2.179, 6.423], [-6.295, 2.184, 6.423], [-7.554, -0.001, 6.424], [-5.035, -0.001, 7.972], [-2.512, -0.0, 7.971], [-1.26, 2.18, 7.97], [-3.774, 2.181, 7.97], [-11.333, 2.178, 7.97], [-6.295, 2.183, 7.97], [-10.072, -0.001, 7.973], [-8.814, 2.18, 7.97], [-7.554, 0.002, 7.971], [-2.517, 2.906, 8.472], [-3.773, 0.724, 8.465], [-1.258, 0.729, 8.476], [-5.035, 2.906, 8.471], [-6.294, 0.73, 8.473], [-11.33, 0.725, 8.474], [-10.073, -1.456, 8.472], [-8.812, 0.726, 8.473], [-7.555, 2.909, 8.472], [-2.516, 2.9, 9.834], [-1.257, 0.738, 9.84], [-3.775, 0.728, 9.828], [-11.322, 0.717, 9.837], [-5.04, 2.902, 9.834], [-6.296, 0.73, 9.834], [-10.074, -1.45, 9.835], [-7.556, 2.911, 9.834], [-8.812, 0.726, 9.835], [-7.567, 2.834, 13.441], [-5.948, 0.654, 13.442], [-9.185, 0.654, 13.442], [-10.803, -1.526, 13.441], [-4.33, 2.834, 13.442], [-1.092, 2.835, 13.441], [-2.711, 0.654, 13.441], [-7.567, 0.654, 15.621], [-9.185, -1.527, 15.621], [-5.948, 2.834, 15.621], [-4.33, 0.654, 15.62], [-10.804, 0.654, 15.62], [-2.711, 2.834, 15.62], [-1.093, 0.654, 15.62], [-4.33, 2.834, 17.877], [-5.948, 0.654, 17.877], [-7.567, 2.834, 17.877], [-9.185, 0.654, 17.877], [-10.804, -1.527, 17.876], [-1.093, 2.834, 17.876], [-2.711, 0.654, 17.876], [-5.948, 2.834, 20.128], [-7.567, 0.654, 20.128], [-9.185, -1.527, 20.128], [-10.804, 0.654, 20.128], [-1.093, 0.654, 20.128], [-2.711, 2.834, 20.128], [-4.33, 0.654, 20.128]]}}, {"contact_face": "(100)", "contact_strains_percent": [1.1, -2.7], "area_angstrom2": 49.4, "formula": "C180F18W40", "electron_barrier_eV": 0.72, "hole_barrier_eV": 4.57, "interface_energy_J_per_m2": -1.53, "k_mesh": [6, 2, 1], "largest_force_eV_per_angstrom": 0.248, "relaxation_settled": false, "thickest_mixed_layer_angstrom": 0.0, "contact_atoms": 40, "contact_atoms_over_3.6_angstrom_from_the_semiconductors": 40, "structure_from_the_learned_potential": {"lattice_angstrom": [[0.0, 4.361, 0.0], [-11.33, -2.18, 0.0], [-2.794, -1.649, 37.395]], "species": ["W", "W", "W", "W", "W", "W", "W", "W", "W", "W", "W", "W", "W", "W", "W", "F", "F", "F", "F", "F", "F", "F", "F", "F", "C", "C", "C", "C", "C", "C", "C", "C", "C", "C", "C", "C", "C", "C", "C", "C", "C", "C", "C", "C", "C", "C", "C", "C", "C", "C", "C", "C", "C", "C", "C", "C", "C", "C", "C", "C", "C", "C", "C", "C", "C", "C", "C", "C", "C", "C", "C", "C", "C", "C", "C", "C", "C", "C", "C", "C", "C", "C", "C", "C", "C", "C", "C", "C", "C", "C", "C", "C", "C", "C", "C", "C", "C", "C", "C", "C", "C", "C", "C", "C", "C", "C", "C", "C", "C", "C", "C", "C", "C", "C", "C", "C", "C", "C", "C", "C", "C", "C", "C", "C", "C", "C", "C", "C", "C", "C", "C", "C", "C", "C", "C", "C", "C", "C", "C", "C", "C", "C", "C", "C", "C", "C", "C", "C", "C", "C", "C", "C", "C", "C", "C", "C", "C", "C", "C", "C", "C", "C", "C", "C", "C", "C", "C", "C", "C", "C", "C", "C", "C", "C", "C", "C", "C", "C", "C", "C", "C", "C", "C", "C", "C", "C", "C", "C", "C", "C", "C", "C", "C", "C", "C", "C", "C", "C", "C", "C", "C", "C", "C", "C", "F", "F", "F", "F", "F", "F", "F", "F", "F", "W", "W", "W", "W", "W", "W", "W", "W", "W", "W", "W", "W", "W", "W", "W", "W", "W", "W", "W", "W", "W", "W", "W", "W", "W"], "cartesian_positions_angstrom": [[-2.509, 2.361, -17.37], [-7.042, 2.362, -17.366], [-9.305, 0.182, -17.366], [-0.243, 0.181, -17.366], [-4.774, 0.181, -17.365], [-2.508, 0.18, -15.696], [-4.773, 2.362, -15.694], [-0.242, 2.362, -15.694], [-9.306, 2.363, -15.693], [-7.04, 0.182, -15.693], [-4.784, 0.173, -14.288], [-0.235, 0.172, -14.288], [-9.324, 0.181, -14.276], [-7.029, 2.36, -14.276], [-2.512, 2.361, -14.275], [-6.281, 2.177, -11.92], [0.007, -0.005, -11.916], [-10.075, -0.005, -11.915], [-5.041, -0.006, -11.914], [-3.781, 2.181, -11.909], [-1.252, 2.178, -11.906], [-2.513, -0.007, -11.892], [-8.804, 2.184, -11.894], [-7.563, -0.009, -11.9], [-3.773, 2.178, -10.5], [-2.516, -0.006, -10.497], [-1.262, 2.176, -10.499], [-10.069, 0.001, -10.497], [-6.295, 2.177, -10.502], [-7.559, -0.002, -10.504], [-0.002, 0.003, -10.496], [-8.807, 2.182, -10.501], [-5.036, 0.002, -10.493], [-5.032, 2.907, -10.028], [-0.004, 2.907, -10.026], [-10.068, -1.454, -10.025], [-6.301, 0.726, -10.024], [-3.776, 0.725, -10.019], [-1.26, 0.723, -10.017], [-2.516, 2.903, -10.014], [-8.813, 0.728, -10.018], [-7.548, -1.456, -10.019], [-5.04, 2.909, -8.47], [-2.516, 2.91, -8.466], [-3.776, 0.729, -8.468], [-6.296, 0.728, -8.466], [-10.074, -1.454, -8.47], [-11.33, 0.725, -8.468], [-1.26, 0.729, -8.465], [-8.812, 0.723, -8.466], [-7.552, -1.458, -8.467], [-3.778, -0.727, -7.956], [-11.331, -0.729, -7.955], [-5.035, 1.454, -7.957], [-2.521, 1.456, -7.956], [-8.811, -0.731, -7.953], [-10.07, 1.453, -7.957], [-6.295, -0.724, -7.952], [-7.556, 1.451, -7.953], [-1.256, 3.636, -7.954], [-5.037, 1.453, -6.413], [-11.327, -0.724, -6.415], [-2.518, 1.453, -6.415], [-10.07, 1.456, -6.415], [-3.777, -0.729, -6.416], [-8.812, -0.724, -6.413], [-1.26, 3.636, -6.414], [-7.556, 1.455, -6.415], [-6.292, -0.725, -6.412], [-1.258, 2.18, -5.906], [-2.518, -0.001, -5.905], [-3.776, 2.18, -5.905], [-10.07, 0.002, -5.904], [-8.814, 2.182, -5.902], [-5.032, -0.0, -5.906], [-6.296, 2.181, -5.905], [-7.55, 0.001, -5.904], [-11.329, -2.179, -5.907], [-1.258, 2.179, -4.366], [-3.775, 2.182, -4.366], [-8.806, 2.181, -4.364], [-2.516, 0.001, -4.367], [-10.07, -0.0, -4.367], [-7.55, 0.0, -4.364], [-6.291, 2.179, -4.367], [-5.034, 0.0, -4.367], [-11.328, -2.181, -4.368], [-5.034, 2.909, -3.85], [-2.517, 2.908, -3.85], [-3.774, 0.729, -3.852], [0.001, 2.907, -3.849], [-1.258, 0.724, -3.85], [-8.811, 0.727, -3.851], [-10.068, -1.453, -3.852], [-6.292, 0.728, -3.85], [-7.548, -1.454, -3.85], [-5.036, 2.907, -2.313], [-2.518, 2.907, -2.313], [-3.777, 0.727, -2.313], [0.0, 2.907, -2.313], [-1.259, 0.727, -2.313], [-8.812, 0.727, -2.313], [-10.071, -1.454, -2.313], [-6.294, 0.727, -2.313], [-7.553, -1.454, -2.313], [-3.777, -0.727, -1.799], [-1.259, 3.634, -1.799], [-2.518, 1.454, -1.799], [-10.071, 1.454, -1.799], [0.0, 1.454, -1.799], [-7.553, 1.454, -1.799], [-8.812, -0.727, -1.799], [-5.036, 1.454, -1.799], [-6.294, -0.727, -1.799], [-3.777, -0.727, -0.257], [-1.259, 3.634, -0.257], [-2.518, 1.454, -0.257], [-10.071, 1.454, -0.257], [0.0, 1.454, -0.257], [-7.553, 1.454, -0.257], [-8.812, -0.727, -0.257], [-5.036, 1.454, -0.257], [-6.294, -0.727, -0.257], [-2.518, 0.0, 0.257], [0.0, 4.361, 0.257], [-1.259, 2.18, 0.257], [-8.812, 2.18, 0.257], [-10.071, 0.0, 0.257], [-6.294, 2.18, 0.257], [-7.553, 0.0, 0.257], [-3.777, 2.18, 0.257], [-5.036, 0.0, 0.257], [-2.518, 0.0, 1.799], [0.0, 4.361, 1.799], [-1.259, 2.18, 1.799], [-8.812, 2.18, 1.799], [-10.071, 0.0, 1.799], [-6.294, 2.18, 1.799], [-7.553, 0.0, 1.799], [-3.777, 2.18, 1.799], [-5.036, 0.0, 1.799], [-1.259, 0.727, 2.313], [-10.071, -1.454, 2.313], [0.0, 2.907, 2.313], [-7.553, -1.454, 2.313], [-8.812, 0.727, 2.313], [-5.036, 2.907, 2.313], [-6.294, 0.727, 2.313], [-2.518, 2.907, 2.313], [-3.777, 0.727, 2.313], [-1.263, 0.725, 3.854], [-10.073, -1.451, 3.852], [0.001, 2.91, 3.848], [-7.555, -1.454, 3.852], [-8.813, 0.729, 3.85], [-5.038, 2.904, 3.849], [-6.296, 0.728, 3.85], [-2.515, 2.904, 3.851], [-3.777, 0.728, 3.851], [-2.521, 1.453, 4.362], [-5.037, 1.453, 4.36], [-10.07, 1.454, 4.361], [-3.776, 3.633, 4.356], [-1.259, 3.631, 4.362], [-8.813, -0.724, 4.36], [-6.294, -0.725, 4.357], [-7.554, 1.453, 4.36], [-11.333, -0.724, 4.364], [-10.071, 1.452, 5.903], [-7.552, 1.458, 5.902], [-5.038, 1.452, 5.901], [-1.26, 3.633, 5.903], [-6.295, -0.724, 5.897], [-8.815, -0.727, 5.9], [-2.518, 1.456, 5.902], [-11.332, -0.725, 5.906], [-3.776, 3.634, 5.9], [-10.072, -0.001, 6.412], [-8.814, 2.183, 6.413], [-6.293, 2.185, 6.41], [-2.519, 0.0, 6.414], [-3.781, 2.18, 6.413], [-5.036, -0.001, 6.408], [-1.259, 2.18, 6.417], [-11.329, 2.181, 6.414], [-7.554, 0.001, 6.402], [-8.812, 2.182, 7.962], [-2.518, 0.004, 7.96], [-6.294, 2.185, 7.959], [-7.554, 0.005, 7.952], [-10.071, 0.003, 7.966], [-3.778, 2.185, 7.965], [-1.261, 2.183, 7.962], [-0.002, 4.36, 7.969], [-5.032, 0.007, 7.964], [-10.071, -1.451, 8.442], [-6.298, 0.73, 8.439], [-3.77, 0.731, 8.442], [-7.552, 2.912, 8.441], [-5.038, 2.913, 8.436], [-8.809, 0.73, 8.44], [-0.003, 2.905, 8.441], [-2.518, 2.912, 8.443], [-1.261, 0.732, 8.444], [-7.538, -1.448, 9.833], [-2.52, 2.916, 9.837], [-6.296, 0.742, 9.844], [-8.807, 0.725, 9.844], [-1.256, 0.735, 9.837], [-3.787, 0.727, 9.857], [-10.087, -1.462, 9.862], [-11.31, 0.722, 9.855], [-5.03, 2.91, 9.855], [-7.562, 0.711, 12.225], [-3.042, 0.711, 12.227], [-0.752, 2.892, 12.227], [-9.834, -1.468, 12.239], [-5.288, 2.894, 12.238], [-5.299, 0.713, 13.643], [-9.831, 0.713, 13.644], [-3.034, 2.893, 13.644], [-0.767, 0.713, 13.644], [-7.565, 2.893, 13.645], [-5.302, 2.892, 15.315], [-9.832, -1.468, 15.316], [-3.034, 0.712, 15.317], [-0.77, 2.892, 15.317], [-7.567, 0.712, 15.319], [-7.567, 2.892, 16.863], [-5.301, 0.711, 16.861], [-0.769, 0.712, 16.862], [-9.833, 0.712, 16.862], [-3.034, 2.892, 16.862], [-9.834, -1.468, 18.483], [-7.568, 0.712, 18.484], [-3.036, 0.712, 18.483], [-0.77, 2.893, 18.483], [-5.302, 2.892, 18.482]]}, "structure_relaxed_in_r2scan": {"lattice_angstrom": [[0.0, 4.361, 0.0], [-11.33, -2.18, 0.0], [-2.79, -1.755, 39.801]], "species": ["W", "W", "W", "W", "W", "W", "W", "W", "W", "W", "W", "W", "W", "W", "W", "F", "F", "F", "F", "F", "F", "F", "F", "F", "C", "C", "C", "C", "C", "C", "C", "C", "C", "C", "C", "C", "C", "C", "C", "C", "C", "C", "C", "C", "C", "C", "C", "C", "C", "C", "C", "C", "C", "C", "C", "C", "C", "C", "C", "C", "C", "C", "C", "C", "C", "C", "C", "C", "C", "C", "C", "C", "C", "C", "C", "C", "C", "C", "C", "C", "C", "C", "C", "C", "C", "C", "C", "C", "C", "C", "C", "C", "C", "C", "C", "C", "C", "C", "C", "C", "C", "C", "C", "C", "C", "C", "C", "C", "C", "C", "C", "C", "C", "C", "C", "C", "C", "C", "C", "C", "C", "C", "C", "C", "C", "C", "C", "C", "C", "C", "C", "C", "C", "C", "C", "C", "C", "C", "C", "C", "C", "C", "C", "C", "C", "C", "C", "C", "C", "C", "C", "C", "C", "C", "C", "C", "C", "C", "C", "C", "C", "C", "C", "C", "C", "C", "C", "C", "C", "C", "C", "C", "C", "C", "C", "C", "C", "C", "C", "C", "C", "C", "C", "C", "C", "C", "C", "C", "C", "C", "C", "C", "C", "C", "C", "C", "C", "C", "C", "C", "C", "C", "C", "C", "F", "F", "F", "F", "F", "F", "F", "F", "F", "W", "W", "W", "W", "W", "W", "W", "W", "W", "W", "W", "W", "W", "W", "W", "W", "W", "W", "W", "W", "W", "W", "W", "W", "W"], "cartesian_positions_angstrom": [[-2.511, 2.449, -18.673], [-7.029, 2.447, -18.637], [-9.321, 0.27, -18.633], [-0.24, 0.27, -18.605], [-4.781, 0.267, -18.611], [-2.512, 0.269, -16.967], [-4.717, 2.449, -17.002], [-0.308, 2.449, -17.009], [-9.274, 2.451, -17.043], [-7.074, 0.267, -17.047], [-5.099, 0.266, -15.509], [0.072, 0.272, -15.51], [-9.563, 0.272, -15.54], [-6.799, 2.45, -15.545], [-2.508, 2.452, -15.584], [-6.294, 2.175, -11.89], [0.0, -0.005, -11.887], [-10.073, 0.004, -11.891], [-5.041, -0.005, -11.886], [-3.781, 2.18, -11.885], [-1.249, 2.181, -11.886], [-2.519, -0.008, -11.884], [-8.807, 2.17, -11.89], [-7.548, 0.004, -11.893], [-3.78, 2.179, -10.52], [-2.518, -0.001, -10.522], [-1.258, 2.179, -10.522], [-10.069, -0.001, -10.527], [-6.297, 2.18, -10.527], [-7.551, 0.001, -10.532], [0.004, -0.0, -10.522], [-8.809, 2.178, -10.528], [-5.037, -0.002, -10.522], [-5.039, 2.906, -10.02], [0.002, 2.907, -10.025], [-10.066, -1.454, -10.023], [-6.295, 0.727, -10.023], [-3.778, 0.724, -10.022], [-1.257, 0.725, -10.023], [-2.519, 2.906, -10.024], [-8.81, 0.725, -10.025], [-7.554, -1.452, -10.025], [-5.036, 2.906, -8.474], [-2.518, 2.906, -8.477], [-3.776, 0.727, -8.476], [-6.292, 0.726, -8.476], [-10.07, -1.454, -8.477], [-11.331, 0.724, -8.478], [-1.258, 0.724, -8.476], [-8.812, 0.728, -8.479], [-7.554, -1.454, -8.479], [-3.776, -0.727, -7.963], [-11.33, -0.729, -7.962], [-5.035, 1.452, -7.961], [-2.516, 1.452, -7.962], [-8.811, -0.725, -7.964], [-10.072, 1.452, -7.965], [-6.296, -0.728, -7.963], [-7.552, 1.453, -7.963], [-1.259, 3.632, -7.962], [-5.034, 1.454, -6.42], [-11.329, -0.726, -6.421], [-2.517, 1.453, -6.421], [-10.072, 1.453, -6.423], [-3.777, -0.727, -6.422], [-8.812, -0.728, -6.422], [-1.26, 3.634, -6.421], [-7.553, 1.454, -6.422], [-6.295, -0.729, -6.422], [-1.259, 2.181, -5.909], [-2.519, 0.0, -5.908], [-3.775, 2.181, -5.907], [-10.07, -0.0, -5.908], [-8.813, 2.179, -5.908], [-5.036, -0.001, -5.909], [-6.294, 2.179, -5.907], [-7.554, -0.0, -5.909], [-11.33, -2.18, -5.909], [-1.258, 2.182, -4.367], [-3.777, 2.18, -4.366], [-8.812, 2.178, -4.367], [-2.518, -0.0, -4.366], [-10.071, -0.0, -4.366], [-7.552, -0.002, -4.368], [-6.295, 2.18, -4.366], [-5.036, -0.0, -4.368], [-11.329, -2.179, -4.368], [-5.036, 2.907, -3.853], [-2.518, 2.907, -3.853], [-3.777, 0.726, -3.853], [0.001, 2.909, -3.853], [-1.259, 0.728, -3.854], [-8.811, 0.725, -3.853], [-10.07, -1.454, -3.853], [-6.295, 0.726, -3.853], [-7.554, -1.454, -3.853], [-5.036, 2.907, -2.313], [-2.518, 2.907, -2.313], [-3.777, 0.727, -2.313], [0.0, 2.907, -2.313], [-1.259, 0.727, -2.313], [-8.812, 0.727, -2.313], [-10.071, -1.454, -2.313], [-6.294, 0.727, -2.313], [-7.553, -1.454, -2.313], [-3.777, -0.727, -1.799], [-1.259, 3.634, -1.799], [-2.518, 1.454, -1.799], [-10.071, 1.454, -1.799], [0.0, 1.454, -1.799], [-7.553, 1.454, -1.799], [-8.812, -0.727, -1.799], [-5.036, 1.454, -1.799], [-6.294, -0.727, -1.799], [-3.777, -0.727, -0.257], [-1.259, 3.634, -0.257], [-2.518, 1.454, -0.257], [-10.071, 1.454, -0.257], [0.0, 1.454, -0.257], [-7.553, 1.454, -0.257], [-8.812, -0.727, -0.257], [-5.036, 1.454, -0.257], [-6.294, -0.727, -0.257], [-2.518, 0.0, 0.257], [0.0, 4.361, 0.257], [-1.259, 2.18, 0.257], [-8.812, 2.18, 0.257], [-10.071, 0.0, 0.257], [-6.294, 2.18, 0.257], [-7.553, 0.0, 0.257], [-3.777, 2.18, 0.257], [-5.036, 0.0, 0.257], [-2.518, 0.0, 1.799], [0.0, 4.361, 1.799], [-1.259, 2.18, 1.799], [-8.812, 2.18, 1.799], [-10.071, 0.0, 1.799], [-6.294, 2.18, 1.799], [-7.553, 0.0, 1.799], [-3.777, 2.18, 1.799], [-5.036, 0.0, 1.799], [-1.259, 0.727, 2.313], [-10.071, -1.454, 2.313], [0.0, 2.907, 2.313], [-7.553, -1.454, 2.313], [-8.812, 0.727, 2.313], [-5.036, 2.907, 2.313], [-6.294, 0.727, 2.313], [-2.518, 2.907, 2.313], [-3.777, 0.727, 2.313], [-1.258, 0.726, 3.851], [-10.072, -1.453, 3.853], [-0.0, 2.908, 3.851], [-7.552, -1.456, 3.852], [-8.814, 0.727, 3.852], [-5.034, 2.908, 3.851], [-6.293, 0.728, 3.851], [-2.518, 2.906, 3.85], [-3.778, 0.729, 3.851], [-2.517, 1.452, 4.364], [-5.036, 1.455, 4.367], [-10.072, 1.454, 4.368], [-3.775, 3.635, 4.364], [-1.261, 3.634, 4.365], [-8.81, -0.727, 4.363], [-6.295, -0.726, 4.363], [-7.553, 1.452, 4.364], [-11.331, -0.726, 4.366], [-10.072, 1.455, 5.909], [-7.552, 1.453, 5.907], [-5.032, 1.455, 5.909], [-1.259, 3.634, 5.908], [-6.294, -0.727, 5.906], [-8.81, -0.729, 5.906], [-2.519, 1.452, 5.907], [-11.332, -0.725, 5.909], [-3.778, 3.636, 5.906], [-10.069, 0.0, 6.419], [-8.812, 2.179, 6.422], [-6.293, 2.18, 6.419], [-2.518, -0.002, 6.422], [-3.776, 2.182, 6.423], [-5.037, 0.001, 6.42], [-1.261, 2.18, 6.42], [-11.33, 2.183, 6.423], [-7.553, 0.0, 6.419], [-8.81, 2.177, 7.969], [-2.519, 0.003, 7.968], [-6.299, 2.184, 7.966], [-7.553, 0.001, 7.967], [-10.072, 0.0, 7.966], [-3.773, 2.182, 7.968], [-1.259, 2.182, 7.966], [0.001, 4.361, 7.97], [-5.037, -0.0, 7.966], [-10.069, -1.453, 8.467], [-6.294, 0.731, 8.465], [-3.778, 0.729, 8.469], [-7.555, 2.91, 8.474], [-5.035, 2.906, 8.465], [-8.813, 0.725, 8.471], [-0.001, 2.908, 8.471], [-2.516, 2.91, 8.471], [-1.26, 0.727, 8.469], [-7.556, -1.452, 9.837], [-2.521, 2.908, 9.833], [-6.296, 0.733, 9.828], [-8.813, 0.734, 9.834], [-1.257, 0.726, 9.83], [-3.779, 0.728, 9.835], [-10.073, -1.456, 9.833], [-11.327, 0.734, 9.836], [-5.026, 2.895, 9.832], [-7.568, 0.687, 13.372], [-3.275, 0.694, 13.334], [-0.513, 2.87, 13.33], [-10.147, -1.489, 13.301], [-4.974, 2.88, 13.298], [-5.359, 0.694, 14.789], [-9.767, 0.694, 14.797], [-3.0, 2.876, 14.834], [-0.802, 0.692, 14.831], [-7.562, 2.872, 14.753], [-5.294, 2.876, 16.397], [-9.834, -1.488, 16.392], [-3.045, 0.696, 16.424], [-0.754, 2.873, 16.421], [-7.564, 0.693, 16.458], [-7.564, 2.872, 17.992], [-5.302, 0.693, 17.97], [-0.767, 0.693, 18.0], [-9.827, 0.692, 17.983], [-3.032, 2.874, 18.01], [-9.832, -1.486, 19.577], [-7.564, 0.694, 19.615], [-3.037, 0.695, 19.603], [-0.768, 2.875, 19.587], [-5.3, 2.876, 19.593]]}}, {"contact_face": "(110)", "contact_strains_percent": [5.9, -2.7], "area_angstrom2": 43.9, "formula": "C160F16W36", "electron_barrier_eV": 1.32, "hole_barrier_eV": 3.98, "interface_energy_J_per_m2": -2.08, "k_mesh": [6, 4, 1], "largest_force_eV_per_angstrom": 0.253, "relaxation_settled": true, "thickest_mixed_layer_angstrom": 0.0, "contact_atoms": 36, "contact_atoms_over_3.6_angstrom_from_the_semiconductors": 36, "structure_from_the_learned_potential": {"lattice_angstrom": [[0.0, 4.361, 0.0], [-10.071, 0.0, 0.0], [1.644, -1.542, 38.138]], "species": ["W", "W", "W", "W", "W", "W", "W", "W", "W", "W", "W", "W", "F", "F", "F", "F", "F", "F", "F", "F", "C", "C", "C", "C", "C", "C", "C", "C", "C", "C", "C", "C", "C", "C", "C", "C", "C", "C", "C", "C", "C", "C", "C", "C", "C", "C", "C", "C", "C", "C", "C", "C", "C", "C", "C", "C", "C", "C", "C", "C", "C", "C", "C", "C", "C", "C", "C", "C", "C", "C", "C", "C", "C", "C", "C", "C", "C", "C", "C", "C", "C", "C", "C", "C", "C", "C", "C", "C", "C", "C", "C", "C", "C", "C", "C", "C", "C", "C", "C", "C", "C", "C", "C", "C", "C", "C", "C", "C", "C", "C", "C", "C", "C", "C", "C", "C", "C", "C", "C", "C", "C", "C", "C", "C", "C", "C", "C", "C", "C", "C", "C", "C", "C", "C", "C", "C", "C", "C", "C", "C", "C", "C", "C", "C", "C", "C", "C", "C", "C", "C", "C", "C", "C", "C", "C", "C", "C", "C", "C", "C", "C", "C", "C", "C", "C", "C", "C", "C", "C", "C", "C", "C", "C", "C", "C", "C", "C", "C", "C", "C", "F", "F", "F", "F", "F", "F", "F", "F", "W", "W", "W", "W", "W", "W", "W", "W", "W", "W", "W", "W", "W", "W", "W", "W", "W", "W", "W", "W", "W", "W", "W", "W"], "cartesian_positions_angstrom": [[-6.066, 2.21, -16.769], [-7.742, 0.03, -16.77], [-4.389, 0.03, -16.767], [-9.419, 2.21, -16.768], [-2.709, 2.21, -16.765], [-1.028, 0.03, -16.766], [-6.054, 0.028, -14.657], [-7.752, 2.208, -14.657], [-4.37, 2.207, -14.648], [-9.436, 0.027, -14.65], [-2.699, 0.026, -14.642], [-1.038, 2.206, -14.644], [-1.25, 2.19, -11.925], [-2.522, -0.0, -11.925], [-3.793, 2.18, -11.918], [-10.062, 0.006, -11.917], [-5.039, 4.37, -11.898], [-8.804, 2.174, -11.901], [-7.554, 0.008, -11.891], [-6.298, 2.168, -11.888], [-3.786, 2.18, -10.518], [-2.523, -0.002, -10.522], [-1.261, 2.18, -10.52], [-10.07, -0.002, -10.519], [-5.042, 4.358, -10.508], [-8.808, 2.18, -10.509], [-6.302, 2.174, -10.502], [-7.557, -0.002, -10.505], [-1.261, 0.725, -10.035], [-2.522, 2.905, -10.037], [-3.779, 0.726, -10.031], [-10.071, 2.905, -10.03], [-5.043, 2.904, -10.02], [-8.815, 0.726, -10.021], [-6.298, 0.72, -10.013], [-7.553, 2.906, -10.014], [-2.516, 2.902, -8.484], [-1.259, 0.722, -8.479], [-3.776, 0.724, -8.48], [-10.073, 2.902, -8.478], [-5.035, 2.902, -8.472], [-8.814, 0.724, -8.474], [-6.295, 0.724, -8.47], [-7.556, 2.904, -8.472], [-2.518, 1.449, -7.968], [-3.774, 3.63, -7.967], [-1.26, 3.628, -7.966], [-10.072, 1.45, -7.964], [-5.035, 1.448, -7.962], [-7.552, 1.45, -7.96], [-8.815, 3.63, -7.961], [-6.295, 3.63, -7.961], [-3.777, 3.629, -6.422], [-1.263, 3.63, -6.422], [-2.517, 1.448, -6.424], [-10.076, 1.446, -6.422], [-5.036, 1.447, -6.419], [-6.295, 3.629, -6.418], [-8.815, 3.628, -6.419], [-7.557, 1.447, -6.419], [-10.075, -0.006, -5.908], [-5.035, 4.355, -5.904], [-2.52, 4.356, -5.909], [-3.775, 2.175, -5.906], [-7.556, -0.007, -5.905], [-6.297, 2.175, -5.906], [-1.26, 2.176, -5.909], [-8.818, 2.173, -5.906], [-5.035, 4.357, -4.368], [-3.776, 2.178, -4.368], [-10.074, -0.002, -4.371], [-2.518, -0.002, -4.371], [-1.26, 2.178, -4.371], [-7.555, 4.359, -4.372], [-6.296, 2.179, -4.369], [-8.814, 2.179, -4.37], [-3.776, 0.723, -3.854], [-5.036, 2.903, -3.853], [-1.26, 0.725, -3.854], [-2.517, 2.906, -3.856], [-8.814, 0.725, -3.854], [-0.002, 2.905, -3.854], [-6.296, 0.723, -3.855], [-7.556, 2.906, -3.854], [-3.777, 0.727, -2.313], [-5.036, 2.907, -2.313], [-1.259, 0.727, -2.313], [-2.518, 2.907, -2.313], [-8.812, 0.727, -2.313], [0.0, 2.907, -2.313], [-6.294, 0.727, -2.313], [-7.553, 2.907, -2.313], [-2.518, 1.454, -1.799], [-3.777, 3.634, -1.799], [0.0, 1.454, -1.799], [-1.259, 3.634, -1.799], [-7.553, 1.454, -1.799], [-8.812, 3.634, -1.799], [-5.036, 1.454, -1.799], [-6.294, 3.634, -1.799], [-2.518, 1.454, -0.257], [-3.777, 3.634, -0.257], [0.0, 1.454, -0.257], [-1.259, 3.634, -0.257], [-7.553, 1.454, -0.257], [-8.812, 3.634, -0.257], [-5.036, 1.454, -0.257], [-6.294, 3.634, -0.257], [-1.259, 2.18, 0.257], [-2.518, 4.361, 0.257], [-8.812, 2.18, 0.257], [0.0, 4.361, 0.257], [-6.294, 2.18, 0.257], [-7.553, 4.361, 0.257], [-3.777, 2.18, 0.257], [-5.036, 4.361, 0.257], [-1.259, 2.18, 1.799], [-2.518, 4.361, 1.799], [-8.812, 2.18, 1.799], [0.0, 4.361, 1.799], [-6.294, 2.18, 1.799], [-7.553, 4.361, 1.799], [-3.777, 2.18, 1.799], [-5.036, 4.361, 1.799], [0.0, 2.907, 2.313], [-1.259, 0.727, 2.313], [-7.553, 2.907, 2.313], [-8.812, 0.727, 2.313], [-5.036, 2.907, 2.313], [-6.294, 0.727, 2.313], [-2.518, 2.907, 2.313], [-3.777, 0.727, 2.313], [0.001, 2.909, 3.854], [-1.256, 0.728, 3.854], [-7.551, 2.909, 3.852], [-8.81, 0.726, 3.854], [-5.033, 2.908, 3.851], [-6.293, 0.726, 3.852], [-2.518, 2.907, 3.855], [-3.775, 0.724, 3.856], [-5.033, 1.454, 4.362], [-7.552, 1.456, 4.363], [-6.29, 3.633, 4.364], [-8.812, 3.633, 4.361], [-3.775, 3.631, 4.366], [-1.26, 3.634, 4.365], [0.002, 1.455, 4.366], [-2.516, 1.453, 4.367], [-5.033, 1.454, 5.9], [-8.811, 3.634, 5.898], [-7.55, 1.453, 5.899], [-6.291, 3.632, 5.9], [-3.772, 3.632, 5.906], [0.003, 1.453, 5.906], [-1.257, 3.633, 5.907], [-2.514, 1.451, 5.909], [-7.552, 4.359, 6.407], [-8.808, 2.182, 6.412], [-6.292, 2.179, 6.41], [0.003, 4.359, 6.416], [-5.032, 4.361, 6.412], [-3.774, 2.178, 6.417], [-1.256, 2.179, 6.423], [-2.515, 4.359, 6.421], [-6.293, 2.179, 7.954], [-7.549, -0.003, 7.953], [-8.807, 2.179, 7.961], [-5.034, 4.359, 7.962], [0.005, -0.002, 7.968], [-3.777, 2.178, 7.972], [-2.516, 4.355, 7.977], [-1.254, 2.176, 7.981], [-6.293, 0.726, 8.44], [-7.548, 2.906, 8.442], [-8.803, 0.724, 8.443], [-10.062, 2.907, 8.455], [-3.779, 0.723, 8.456], [-5.041, 2.905, 8.446], [-1.255, 0.72, 8.459], [-2.517, 2.902, 8.462], [-6.28, 0.729, 9.828], [-7.535, 2.911, 9.828], [-8.789, 0.73, 9.834], [-10.052, 2.893, 9.855], [-5.046, 2.904, 9.838], [-3.777, 0.715, 9.856], [-1.25, 0.726, 9.865], [-2.502, 2.9, 9.868], [-1.066, 0.664, 12.562], [-2.727, 2.844, 12.562], [-9.466, 2.842, 12.567], [-4.398, 0.661, 12.566], [-7.781, 0.662, 12.573], [-6.082, 2.842, 12.573], [-1.058, 2.846, 14.682], [-2.74, 0.666, 14.682], [-9.45, 0.666, 14.684], [-4.42, 2.846, 14.684], [-7.772, 2.846, 14.686], [-6.098, 0.665, 14.685], [-4.421, 0.667, 16.913], [-6.099, 2.848, 16.914], [-7.777, 0.667, 16.914], [-9.454, 2.848, 16.913], [-1.062, 0.667, 16.913], [-2.741, 2.848, 16.913], [-6.099, 0.668, 19.14], [-7.778, 2.848, 19.141], [-9.457, 0.668, 19.141], [-1.065, 2.848, 19.141], [-2.744, 0.668, 19.14], [-4.421, 2.848, 19.14]]}, "structure_relaxed_in_r2scan": {"lattice_angstrom": [[0.0, 4.361, 0.0], [-10.071, 0.0, 0.0], [1.627, -1.531, 40.175]], "species": ["W", "W", "W", "W", "W", "W", "W", "W", "W", "W", "W", "W", "F", "F", "F", "F", "F", "F", "F", "F", "C", "C", "C", "C", "C", "C", "C", "C", "C", "C", "C", "C", "C", "C", "C", "C", "C", "C", "C", "C", "C", "C", "C", "C", "C", "C", "C", "C", "C", "C", "C", "C", "C", "C", "C", "C", "C", "C", "C", "C", "C", "C", "C", "C", "C", "C", "C", "C", "C", "C", "C", "C", "C", "C", "C", "C", "C", "C", "C", "C", "C", "C", "C", "C", "C", "C", "C", "C", "C", "C", "C", "C", "C", "C", "C", "C", "C", "C", "C", "C", "C", "C", "C", "C", "C", "C", "C", "C", "C", "C", "C", "C", "C", "C", "C", "C", "C", "C", "C", "C", "C", "C", "C", "C", "C", "C", "C", "C", "C", "C", "C", "C", "C", "C", "C", "C", "C", "C", "C", "C", "C", "C", "C", "C", "C", "C", "C", "C", "C", "C", "C", "C", "C", "C", "C", "C", "C", "C", "C", "C", "C", "C", "C", "C", "C", "C", "C", "C", "C", "C", "C", "C", "C", "C", "C", "C", "C", "C", "C", "C", "F", "F", "F", "F", "F", "F", "F", "F", "W", "W", "W", "W", "W", "W", "W", "W", "W", "W", "W", "W", "W", "W", "W", "W", "W", "W", "W", "W", "W", "W", "W", "W"], "cartesian_positions_angstrom": [[-6.064, 2.212, -17.841], [-7.743, 0.032, -17.841], [-4.385, 0.032, -17.84], [-9.421, 2.212, -17.841], [-2.707, 2.212, -17.84], [-1.029, 0.032, -17.841], [-6.063, 0.032, -15.712], [-7.741, 2.212, -15.712], [-4.384, 2.213, -15.711], [-9.421, 0.032, -15.711], [-2.706, 0.032, -15.712], [-1.027, 2.212, -15.712], [-1.263, 2.181, -11.892], [-2.522, 0.005, -11.892], [-3.772, 2.19, -11.892], [-10.066, -0.004, -11.888], [-5.032, 4.363, -11.89], [-8.808, 2.181, -11.89], [-7.564, -0.004, -11.892], [-6.296, 2.18, -11.89], [-3.776, 2.184, -10.53], [-2.52, 0.002, -10.53], [-1.258, 2.181, -10.53], [-10.07, -0.002, -10.527], [-5.037, 4.361, -10.529], [-8.81, 2.182, -10.529], [-6.295, 2.181, -10.529], [-7.554, 0.001, -10.531], [-1.259, 0.726, -10.026], [-2.516, 2.909, -10.026], [-3.779, 0.73, -10.027], [-10.069, 2.906, -10.022], [-5.037, 2.908, -10.026], [-8.812, 0.728, -10.028], [-6.296, 0.727, -10.027], [-7.553, 2.909, -10.026], [-2.518, 2.907, -8.479], [-1.258, 0.726, -8.479], [-3.775, 0.726, -8.48], [-10.071, 2.905, -8.475], [-5.034, 2.906, -8.48], [-8.811, 0.724, -8.481], [-6.294, 0.726, -8.481], [-7.554, 2.905, -8.48], [-2.517, 1.453, -7.967], [-3.777, 3.634, -7.965], [-1.259, 3.633, -7.965], [-10.069, 1.45, -7.965], [-5.035, 1.452, -7.969], [-7.553, 1.451, -7.968], [-8.812, 3.632, -7.964], [-6.294, 3.632, -7.97], [-3.777, 3.633, -6.424], [-1.258, 3.63, -6.424], [-2.518, 1.452, -6.426], [-10.07, 1.452, -6.424], [-5.037, 1.452, -6.427], [-6.295, 3.632, -6.428], [-8.812, 3.632, -6.422], [-7.554, 1.452, -6.427], [-10.072, -0.002, -5.912], [-5.037, 4.359, -5.914], [-2.517, 4.359, -5.914], [-3.778, 2.178, -5.913], [-7.553, -0.001, -5.912], [-6.295, 2.179, -5.912], [-1.258, 2.177, -5.911], [-8.811, 2.178, -5.909], [-5.036, 4.36, -4.372], [-3.778, 2.18, -4.37], [-10.07, -0.002, -4.37], [-2.518, -0.0, -4.372], [-1.259, 2.18, -4.37], [-7.553, 4.36, -4.37], [-6.296, 2.18, -4.37], [-8.812, 2.179, -4.368], [-3.778, 0.726, -3.856], [-5.037, 2.906, -3.855], [-1.258, 0.726, -3.856], [-2.518, 2.907, -3.855], [-8.812, 0.725, -3.855], [0.0, 2.906, -3.855], [-6.295, 0.726, -3.855], [-7.554, 2.907, -3.855], [-3.777, 0.727, -2.313], [-5.036, 2.907, -2.313], [-1.259, 0.727, -2.313], [-2.518, 2.907, -2.313], [-8.812, 0.727, -2.313], [0.0, 2.907, -2.313], [-6.294, 0.727, -2.313], [-7.553, 2.907, -2.313], [-2.518, 1.454, -1.799], [-3.777, 3.634, -1.799], [0.0, 1.454, -1.799], [-1.259, 3.634, -1.799], [-7.553, 1.454, -1.799], [-8.812, 3.634, -1.799], [-5.036, 1.454, -1.799], [-6.294, 3.634, -1.799], [-2.518, 1.454, -0.257], [-3.777, 3.634, -0.257], [0.0, 1.454, -0.257], [-1.259, 3.634, -0.257], [-7.553, 1.454, -0.257], [-8.812, 3.634, -0.257], [-5.036, 1.454, -0.257], [-6.294, 3.634, -0.257], [-1.259, 2.18, 0.257], [-2.518, 4.361, 0.257], [-8.812, 2.18, 0.257], [0.0, 4.361, 0.257], [-6.294, 2.18, 0.257], [-7.553, 4.361, 0.257], [-3.777, 2.18, 0.257], [-5.036, 4.361, 0.257], [-1.259, 2.18, 1.799], [-2.518, 4.361, 1.799], [-8.812, 2.18, 1.799], [0.0, 4.361, 1.799], [-6.294, 2.18, 1.799], [-7.553, 4.361, 1.799], [-3.777, 2.18, 1.799], [-5.036, 4.361, 1.799], [0.0, 2.907, 2.313], [-1.259, 0.727, 2.313], [-7.553, 2.907, 2.313], [-8.812, 0.727, 2.313], [-5.036, 2.907, 2.313], [-6.294, 0.727, 2.313], [-2.518, 2.907, 2.313], [-3.777, 0.727, 2.313], [0.0, 2.905, 3.853], [-1.257, 0.725, 3.853], [-7.552, 2.906, 3.853], [-8.812, 0.724, 3.854], [-5.033, 2.907, 3.854], [-6.292, 0.726, 3.855], [-2.515, 2.908, 3.853], [-3.774, 0.726, 3.854], [-5.033, 1.453, 4.371], [-7.553, 1.451, 4.368], [-6.293, 3.632, 4.369], [-8.812, 3.631, 4.368], [-3.773, 3.633, 4.369], [-1.256, 3.633, 4.369], [0.001, 1.452, 4.368], [-2.515, 1.454, 4.367], [-5.034, 1.453, 5.915], [-8.813, 3.634, 5.911], [-7.555, 1.454, 5.913], [-6.295, 3.632, 5.913], [-3.774, 3.635, 5.913], [0.0, 1.452, 5.911], [-1.257, 3.632, 5.91], [-2.518, 1.454, 5.91], [-7.554, 4.361, 6.421], [-8.814, 2.181, 6.423], [-6.294, 2.179, 6.426], [-0.0, 4.36, 6.422], [-5.036, 4.359, 6.421], [-3.775, 2.181, 6.424], [-1.258, 2.179, 6.421], [-2.514, 4.361, 6.421], [-6.296, 2.182, 7.971], [-7.553, 0.0, 7.966], [-8.813, 2.183, 7.967], [-5.041, 4.363, 7.966], [0.0, 0.005, 7.966], [-3.781, 2.182, 7.968], [-2.522, 4.363, 7.966], [-1.257, 2.185, 7.966], [-6.298, 0.729, 8.468], [-7.555, 2.91, 8.467], [-8.81, 0.729, 8.468], [-10.07, 2.913, 8.474], [-3.781, 0.727, 8.471], [-5.038, 2.911, 8.471], [-1.261, 0.728, 8.47], [-2.52, 2.907, 8.473], [-6.298, 0.733, 9.827], [-7.552, 2.904, 9.827], [-8.813, 0.726, 9.83], [-10.074, 2.918, 9.836], [-5.037, 2.906, 9.831], [-3.771, 0.724, 9.833], [-1.268, 0.724, 9.832], [-2.517, 2.906, 9.836], [-1.082, 0.68, 13.57], [-2.759, 2.86, 13.57], [-9.474, 2.86, 13.569], [-4.437, 0.679, 13.568], [-7.795, 0.68, 13.567], [-6.116, 2.86, 13.567], [-1.081, 2.861, 15.698], [-2.76, 0.68, 15.698], [-9.474, 0.68, 15.696], [-4.438, 2.861, 15.697], [-7.795, 2.861, 15.696], [-6.116, 0.68, 15.696], [-4.438, 0.681, 17.91], [-6.116, 2.861, 17.91], [-7.795, 0.681, 17.909], [-9.472, 2.861, 17.91], [-1.081, 0.681, 17.91], [-2.759, 2.861, 17.91], [-6.116, 0.681, 20.12], [-7.794, 2.862, 20.12], [-9.473, 0.681, 20.12], [-1.08, 2.861, 20.12], [-2.759, 0.681, 20.12], [-4.438, 2.862, 20.12]]}}], "notes_on_the_results": {"notes": ["the relaxation of cell 2 stopped before it had settled, so those values aren't a fully relaxed interface's"]}, "run_times": ["structure search with the learned potential PET-MAD, 5 runs (132 to 240 atoms): 1,042 to 1,519 s each on 16 vCPUs (AMD EPYC, Intel Xeon).", "r²SCAN relaxation in our DFT code, 3 runs (212 to 240 atoms): 816 to 1,779 s each on 16 vCPUs (AMD EPYC, Intel Xeon).", "r²SCAN single point in our DFT code, 3 runs (212 to 240 atoms): 759 to 912 s each on 16 vCPUs (AMD EPYC)."]}